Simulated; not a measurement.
{"material": "amorphous Sn₅₆Hf₂₃Al₂₁ oxide", "nominal_atomic_percent": {"Al": 7.25, "Hf": 7.94, "O": 65.46, "Sn": 19.34}, "how_its_cells_were_made": "The learned potential PET-MAD-S 1.6 cooled 6 melts of about 100 atoms (starting temperature 3400 to 4300 K) at 75 to 95 K/ps, with its pressure corrected to DFT's, to 45% of their starting temperature, and then to 300 K in a few ps. VASP, in r²SCAN+rVV10 without spin, then relaxed each glass's atoms and volume at 0 K. Springs kept the hot anions from pairing. So fast a quench leaves more disorder than a real glass has, and the composition may really crystallise or unmix.", "cell": "Number 1 of 6. One cell's values scatter about the glass's.", "atoms_in_the_cell": {"Al": 8, "Hf": 8, "O": 68, "Sn": 20}, "structure": {"method": "A learned potential's quench, last relaxed in r²SCAN+rVV10 by our DFT code.", "cubic_cell_side_angstrom": 10.758, "positions_angstrom": {"Al": [[5.54, 10.49, 5.8], [8.47, 4.81, 9.16], [5.01, 1.92, 2.2], [7.47, 7.68, 3.43], [0.46, 4.19, 4.13], [1.87, 0.42, 9.57], [1.63, 7.19, 3.22], [10.03, 8.56, 1.66]], "Hf": [[3.51, 5.98, 8.43], [3.69, 2.28, 7.85], [5.31, 3.78, 10.24], [6.07, 2.65, 5.06], [2.71, 7.9, 0.36], [10.65, 1.41, 2.05], [7.81, 10.74, 3.03], [6.41, 5.79, 6.48]], "O": [[8.78, 1.8, 2.85], [8.5, 1.1, 9.24], [6.61, 0.74, 4.6], [7.28, 7.09, 5.21], [9.91, 4.47, 2.94], [7.54, 4.28, 5.06], [2.02, 7.89, 7.52], [8.99, 9.27, 8.23], [8.15, 0.18, 0.93], [5.93, 2.15, 0.6], [1.38, 2.8, 2.57], [8.5, 6.26, 10.11], [6.42, 3.08, 2.98], [7.64, 2.37, 6.54], [9.81, 0.03, 5.76], [4.8, 5.41, 4.0], [6.99, 10.18, 6.78], [2.7, 8.39, 2.44], [1.86, 2.18, 8.82], [4.06, 3.39, 1.27], [10.57, 6.99, 8.48], [3.58, 0.53, 9.1], [0.76, 10.75, 8.16], [4.54, 9.51, 7.23], [6.33, 10.74, 9.36], [8.11, 4.95, 7.46], [4.39, 6.67, 6.51], [4.86, 4.01, 6.3], [1.45, 5.45, 3.04], [8.33, 8.38, 2.05], [9.92, 9.09, 10.62], [2.14, 3.74, 4.74], [3.43, 0.72, 2.45], [2.17, 5.23, 7.06], [9.66, 2.7, 0.57], [8.14, 9.21, 4.39], [10.48, 5.21, 5.59], [7.28, 5.94, 2.72], [4.39, 2.4, 3.94], [4.11, 9.39, 0.53], [5.69, 8.02, 2.78], [0.09, 8.01, 3.31], [1.8, 9.72, 5.37], [2.41, 1.6, 6.2], [5.11, 1.31, 6.54], [3.61, 4.05, 9.11], [0.82, 1.09, 0.15], [1.81, 9.35, 9.98], [10.23, 2.52, 7.72], [5.91, 0.18, 2.28], [6.61, 8.6, 10.46], [3.42, 6.13, 1.4], [0.87, 0.74, 3.82], [1.05, 4.29, 0.19], [7.02, 7.39, 7.68], [4.5, 9.55, 4.68], [5.55, 2.48, 8.68], [10.07, 10.24, 2.5], [7.44, 3.71, 9.99], [10.17, 4.51, 9.13], [10.46, 2.74, 5.09], [2.23, 6.97, 4.94], [4.3, 7.62, 9.48], [2.1, 6.41, 9.8], [0.59, 7.32, 0.96], [5.8, 5.61, 0.38], [10.18, 8.14, 6.04], [5.66, 5.43, 8.59]], "Sn": [[0.02, 9.63, 4.48], [2.55, 1.75, 4.08], [8.07, 4.13, 3.09], [7.85, 1.98, 0.2], [3.24, 8.56, 6.03], [0.44, 1.23, 6.51], [4.72, 9.62, 9.32], [5.29, 6.13, 2.25], [9.2, 3.68, 6.33], [4.38, 9.66, 2.58], [0.68, 6.63, 6.6], [0.14, 6.02, 10.26], [8.13, 9.81, 10.02], [6.94, 1.17, 7.89], [6.6, 6.87, 9.67], [2.37, 4.34, 1.65], [0.18, 8.95, 8.75], [3.38, 5.15, 5.34], [8.2, 8.63, 6.43], [0.21, 2.76, 9.73]]}}, "density": {"method": "The volume that VASP's r²SCAN+rVV10 gave after the learned potential's quench.", "known_error": "It was 4% from the measured density (root mean square) in 45 oxide glasses and dense films.", "g_per_cm3": 6.81}, "thermal_conductivity": {"method": "Calculated by the harmonic theory of Allen and Feldman, in r²SCAN+rVV10 without spin, by our plane-wave PAW DFT code. That relaxed the cell's atoms again at its volume, to 0.003 eV/Å, and found its force constants by perturbation theory, at 500 eV and Γ. They were interpolated to 4×4×4 wavevectors, with the long-ranged forces of the Born charges. A mode's diffusivity sums its couplings to the others by the heat flux, and we gave that sum's delta function a Gaussian's standard deviation of 1.2 meV, which is four spacings of the lower half of the modes. The modes have Bose–Einstein statistics, and the structure is frozen at every temperature. Anharmonicity, the long free paths of sound waves, any electrons' heat and a film's interfaces are left out.", "known_error": "It usually reads low, and it failed its check on films. For about 55 bulk oxide glasses at room temperature, it gave a median 0.8 of the measured value, and 0.65 to 1.1 for eight in ten. About a quarter of those were measured as diffusivities, which we multiplied by our own heat capacities. For 19 oxide and nitride films the median was 0.8 too, but that range was 0.5 to 1.6, and it predicted the changes between one laboratory's films no better than assuming none. In–Zn and In–Ga–Zn oxides read 0.45 to 0.75, and no oxide of Hf or Zr could be checked. Other temperatures are nearly unchecked, and the cold values can be much lower still, as Si₃N₄'s was at 100 K.", "at_300_k_w_per_m_k": 0.843, "along_x_y_and_z_at_300_k_w_per_m_k": [0.816, 0.868, 0.846], "by_temperature_w_per_m_k": {"100 K": 0.419, "150 K": 0.579, "200 K": 0.697, "250 K": 0.782, "300 K": 0.843, "400 K": 0.92, "500 K": 0.963, "600 K": 0.988}}, "dielectric_response": {"method": "Perturbation theory in r²SCAN+rVV10 by our DFT code, on a shifted 2×2×2 mesh, with the ions' part from the harmonic modes at Γ. One soft mode can dominate that part in a cell.", "known_error": "These weren't themselves checked against measurements. In 356 oxide cells both constants were a median 2% above those of a method in VASP, whose static constant erred by about 25% against measured oxides. That one was 1.6 to 1.8 times too high for five of nine films with much La or Zr, and only 0.4 to 0.6 of the four highest measured constants, those of Nb₂O₅, SrTa₂O₆, LaLuO₃ and a bismuth borate.", "electronic_dielectric_constant": 4.09, "static_dielectric_constant": 17.0, "mean_born_charges_e": {"Al": 3.02, "Hf": 4.82, "O": -2.13, "Sn": 4.11}}, "run_times": ["r²SCAN+rVV10 relaxation, perturbation theory with a field and Allen–Feldman sums in our DFT code (104 atoms): 648 s on 16 vCPUs (AMD EPYC)."]}